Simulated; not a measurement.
{"material": "amorphous Al₅₉Hf₄₁ oxynitride with 18% N", "family": "amorphous high-κ oxides", "design": {"base": "Al", "second": "Hf", "second_percent": 41, "third": null, "third_percent": 0, "fourth": null, "fourth_percent": 0, "nitrogen": 18}, "nominal_atomic_percent": {"Al": 23.01, "Hf": 15.99, "N": 10.98, "O": 50.02}, "method": "One cell of this glass, which learned potentials quenched from the melt and DFT then relaxed. One cell's values scatter about the glass's. Springs kept the hot anions from pairing. So fast a quench leaves more disorder than a real glass has, and the composition may really crystallise or unmix. VASP then calculated the cells in r²SCAN+rVV10 at one k-point, without spin. A cell counts as relaxed if no force is over 0.15 eV/Å. A learned potential proposes how the ions follow a strain or a field, and directions in which it slides are pinned. That can leave one cell's modulus a fifth too high. The moduli are Voigt's averages, an upper bound. Neighbours are counted within 1.32 times the cation's usual distance to its three nearest anions, and their means are over the cations. The mean bond length averages each kind of bond's median. The formation energy is from the elements' crystals and molecules, whose runs had their own cutoff and k-meshes, with no correction. The electrons' responses are plain r²SCAN's. The spectrum is of independent electrons on a finer mesh, with the empty bands raised by HSE06's shift. Tauc's line is fitted where α is 30,000 to 200,000 per cm, and no gap is given where it ends well below the cells' lowest transitions. The index is at 633 nm, from ε∞ in a finite field, with that spectrum's dispersion.", "check_against_measurements": {"summary": "Against measurements on dense films and bulk glasses of oxides and oxynitrides, this method's mean error, and its root-mean-square error in a change, were: density 1% low and 5% (45 cases); Young's modulus 18% low and 21% (29 cases); index 1% high and 3% (34 cases); dielectric constant κ 3% low and 37% (76 cases); Tauc gap 13% low and 23% (31 cases, and 1 with no value). Over amorphous materials of all sorts, they were 1% high and 2% for 50 bond lengths, and 1% high and 13% for 53 coordination numbers. No formation energy or thermal conductivity was compared.", "properties": {"density": {"bar": "met", "least_change_taken_as_resolved": "12%"}, "Young's modulus": {"bar": "missed, with an error in a change of 21% (23% among films), against a bar of 11% and 64% for predicting no change", "least_change_taken_as_resolved": "26%"}, "refractive index": {"bar": "missed, with an error in a change of 4.1% among films, against a bar of 3.5% and 19% for predicting no change", "least_change_taken_as_resolved": "7%"}, "dielectric constant κ": {"bar": "missed, with an error in a change of 37% (45% among films), against a bar of 15% and 90% for predicting no change", "least_change_taken_as_resolved": "57%"}, "Tauc gap": {"bar": "missed, with an error in a change of 23%, against a bar of 9% and 39% for predicting no change", "least_change_taken_as_resolved": "26%"}, "mean bond length": {"bar": "missed, with an error in a change of 2.7% among films, against a bar of 2% and 22% for predicting no change", "least_change_taken_as_resolved": "4%"}, "mean coordination number": {"bar": "missed, with an error in a change of 13% (15% among films), against a bar of 10% and 69% for predicting no change", "least_change_taken_as_resolved": "17%"}}}, "atoms_in_the_cell": {"Al": 23, "Hf": 16, "N": 11, "O": 50}, "density_g_per_cm3": 6.395, "youngs_modulus_gpa": 172.414, "mean_coordination": 5.231, "mean_bond_length_angstrom": 1.972, "formation_energy_ev_per_atom": -3.064, "bulk_modulus_gpa": 149.125, "shear_modulus_gpa": 65.942, "failures": [], "structure_from_the_learned_potential": {"cubic_cell_side_angstrom": 10.488, "positions_angstrom": {"Al": [[8.094, 1.505, 3.591], [8.709, 4.832, 7.555], [4.238, 7.639, 9.213], [2.067, 8.123, 4.193], [3.38, 6.843, 1.623], [3.426, 10.439, 8.523], [4.828, 1.685, 3.892], [8.639, 5.332, 10.484], [1.528, 1.127, 6.647], [9.76, 2.988, 1.098], [6.047, 5.051, 8.195], [1.848, 1.625, 0.512], [6.281, 7.153, 1.296], [8.663, 1.442, 6.867], [7.352, 9.435, 6.495], [4.987, 4.654, 3.536], [8.138, 4.611, 2.727], [3.773, 9.959, 2.097], [6.414, 0.816, 1.52], [6.664, 3.375, 5.392], [1.544, 8.411, 7.256], [7.318, 2.703, 9.493], [5.629, 1.133, 6.702]], "Hf": [[3.866, 6.352, 6.639], [7.488, 6.341, 5.191], [3.039, 3.564, 5.521], [2.519, 4.045, 1.922], [6.519, 9.845, 9.434], [9.748, 9.17, 4.7], [0.453, 5.409, 5.162], [10.479, 6.568, 2.036], [1.249, 6.197, 9.5], [3.733, 3.172, 8.894], [5.181, 8.613, 4.494], [0.072, 0.23, 9.325], [8.906, 7.593, 8.727], [0.379, 3.323, 8.343], [8.962, 9.224, 1.162], [1.082, 1.033, 3.355]], "N": [[0.167, 2.202, 10.103], [9.646, 7.23, 0.228], [4.697, 9.311, 8.91], [6.735, 4.635, 3.979], [3.165, 2.942, 0.394], [7.759, 1.952, 5.359], [4.992, 2.433, 5.556], [10.444, 1.321, 7.506], [9.998, 5.259, 8.934], [2.625, 7.283, 8.269], [1.836, 6.023, 1.021]], "O": [[8.261, 3.549, 0.179], [9.55, 8.255, 2.853], [1.295, 6.68, 3.614], [2.457, 0.581, 1.895], [0.062, 10.344, 0.939], [4.398, 10.452, 3.695], [0.935, 2.587, 1.983], [8.423, 2.971, 8.092], [7.58, 5.714, 8.988], [6.25, 1.876, 2.891], [4.294, 4.431, 7.357], [3.226, 8.314, 2.63], [8.754, 2.87, 2.634], [7.014, 4.701, 6.652], [5.131, 10.228, 1.071], [7.065, 0.668, 7.728], [5.163, 6.533, 8.259], [7.268, 8.493, 7.962], [8.786, 9.756, 9.583], [2.279, 10.069, 7.142], [4.132, 5.379, 2.221], [9.799, 4.787, 1.492], [8.845, 6.517, 6.726], [7.412, 5.756, 1.402], [1.503, 4.093, 4.117], [4.4, 1.368, 8.071], [4.087, 5.196, 4.912], [3.854, 3.123, 3.355], [6.849, 1.234, 10.348], [7.843, 0.084, 2.262], [10.032, 4.144, 6.453], [2.048, 5.359, 6.331], [2.005, 1.613, 5.017], [2.244, 2.635, 7.339], [7.742, 8.391, 4.977], [9.701, 0.599, 3.91], [7.109, 8.399, 0.343], [9.176, 5.733, 3.862], [8.965, 10.094, 6.303], [0.704, 7.955, 5.727], [5.773, 10.002, 5.889], [3.395, 8.024, 5.335], [2.025, 4.432, 9.03], [5.918, 7.646, 2.941], [1.225, 9.621, 3.964], [0.205, 8.515, 8.398], [5.8, 3.589, 9.185], [4.63, 7.189, 0.421], [2.158, 0.41, 9.651], [5.694, 7.065, 5.744]]}}, "structure_relaxed_by_dft": {"cubic_cell_side_angstrom": 10.478, "positions_angstrom": {"Al": [[8.093, 1.498, 3.58], [8.697, 4.829, 7.544], [4.239, 7.625, 9.206], [2.071, 8.113, 4.186], [3.377, 6.834, 1.621], [3.41, 10.42, 8.525], [4.822, 1.68, 3.897], [8.643, 5.327, 10.469], [1.529, 1.13, 6.638], [9.749, 2.979, 1.095], [6.036, 5.035, 8.173], [1.843, 1.613, 0.524], [6.28, 7.142, 1.292], [8.656, 1.451, 6.858], [7.344, 9.443, 6.494], [4.978, 4.651, 3.527], [8.135, 4.598, 2.713], [3.781, 9.946, 2.091], [6.406, 0.823, 1.517], [6.666, 3.365, 5.382], [1.54, 8.402, 7.245], [7.311, 2.709, 9.49], [5.588, 1.118, 6.723]], "Hf": [[3.871, 6.348, 6.632], [7.478, 6.336, 5.173], [3.03, 3.563, 5.522], [2.495, 4.046, 1.951], [6.504, 9.843, 9.434], [9.738, 9.164, 4.701], [0.446, 5.432, 5.169], [10.458, 6.56, 2.044], [1.233, 6.218, 9.489], [3.722, 3.176, 8.898], [5.184, 8.604, 4.494], [0.065, 0.236, 9.315], [8.882, 7.589, 8.714], [0.384, 3.337, 8.332], [8.956, 9.208, 1.156], [1.078, 1.027, 3.351]], "N": [[0.163, 2.205, 10.09], [9.651, 7.226, 0.229], [4.699, 9.294, 8.876], [6.731, 4.629, 3.97], [3.147, 2.947, 0.402], [7.778, 1.957, 5.339], [4.997, 2.431, 5.565], [10.433, 1.329, 7.496], [9.982, 5.251, 8.931], [2.628, 7.289, 8.263], [1.833, 6.027, 1.015]], "O": [[8.257, 3.555, 0.176], [9.549, 8.259, 2.853], [1.308, 6.669, 3.603], [2.464, 0.572, 1.9], [0.07, 10.338, 0.944], [4.408, 10.437, 3.689], [0.928, 2.572, 1.981], [8.409, 2.97, 8.085], [7.573, 5.703, 8.969], [6.241, 1.875, 2.891], [4.295, 4.428, 7.344], [3.222, 8.307, 2.625], [8.739, 2.858, 2.622], [7.012, 4.695, 6.635], [5.135, 10.217, 1.053], [7.055, 0.664, 7.714], [5.161, 6.518, 8.258], [7.255, 8.491, 7.955], [8.779, 9.744, 9.573], [2.264, 10.06, 7.143], [4.121, 5.37, 2.215], [9.8, 4.773, 1.492], [8.843, 6.512, 6.705], [7.417, 5.755, 1.397], [1.482, 4.091, 4.112], [4.381, 1.364, 8.083], [4.079, 5.188, 4.903], [3.845, 3.116, 3.36], [6.863, 1.235, 10.339], [7.832, 0.078, 2.251], [10.021, 4.144, 6.449], [2.043, 5.355, 6.331], [2.017, 1.616, 5.012], [2.243, 2.633, 7.342], [7.722, 8.397, 4.971], [9.691, 0.588, 3.905], [7.111, 8.382, 0.33], [9.171, 5.73, 3.848], [8.967, 10.084, 6.307], [0.701, 7.92, 5.719], [5.757, 9.99, 5.89], [3.396, 8.012, 5.325], [2.027, 4.46, 9.008], [5.935, 7.626, 2.944], [1.234, 9.619, 3.989], [0.205, 8.49, 8.391], [5.79, 3.584, 9.178], [4.632, 7.181, 0.426], [2.147, 0.396, 9.653], [5.692, 7.049, 5.74]]}}, "run_times": ["melt and quench on the learned potential PET-MAD-S 1.6 (with VASP's single points, to correct its pressure), 6 runs (100 atoms): 4,144 to 9,706 s each on 4 vCPUs (AMD EPYC, Intel Xeon).", "r²SCAN+rVV10 relaxation in VASP, 6 runs (100 atoms): 305 to 463 s each on 16 vCPUs (AMD EPYC, Intel Xeon).", "r²SCAN response to a field in VASP, 4 runs (100 atoms): 671 to 2,299 s each on 16 vCPUs (AMD EPYC, Intel Xeon).", "r²SCAN+rVV10 force constants in VASP, 4 runs (100 atoms): 532 to 714 s each on 16 vCPUs (AMD EPYC).", "r²SCAN+rVV10 elastic constants in VASP, 6 runs (100 atoms): 747 to 1,820 s each on 16 vCPUs (AMD EPYC, Intel Xeon).", "HSE06 levels in VASP, 4 runs (100 atoms): 131 to 204 s each on 16 vCPUs (AMD EPYC, Intel Xeon).", "r²SCAN optical spectrum in VASP, 4 runs (100 atoms): 513 to 610 s each on 16 vCPUs (AMD EPYC, Intel Xeon)."]}